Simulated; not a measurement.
{"formula": "Ba12FeSi3S20", "space_group": "Pm", "property": "electric field gradients and quadrupole couplings", "method": {"name": "r²SCAN+rVV10", "program": "dft", "known_error": "In our tests on 74 crystals, none a known magnet or with a U, 83 quadrupole couplings lay typically 10% from the measured ones, but small ones can be far off, and in four salts with nearly degenerate d orbitals Fe's Mössbauer splittings were mostly 1.6 to 3 times too large."}, "notes": ["The gradients are for atoms at rest. Vzz is the tensor's principal value of largest size. A coupling is the size of eQVzz/h, for the isotope's tabulated quadrupole moment Q (Stone, IAEA, INDC(NDS)-0833, 2021). A site's number counts its element's sites in the structure's order.", "The gradients are those of the magnetic state, whose order, uneven filling of the orbitals or slight distortion can give a site a gradient or an asymmetry that the structure's symmetry forbids. Where it makes a site's atoms differ, the largest is given. An NQR line leaves out the hyperfine field of that order, which would split it.", "The remaining notes are on the crystal's structure and ground state.", "Without a U, the gap in r²SCAN+rVV10 of a compound with moments on an open d shell can be several times too narrow.", "r²SCAN+rVV10 can choose the wrong magnetic order, or give one to a crystal that really has none."], "caution": "Some of these results are doubtful; see the notes after them.", "values": {"sites": {"Ba1": {"Vzz_1e21_V_per_m2": -4.01, "asymmetry": 0.21, "isotope": "137Ba", "quadrupole_coupling_size_MHz": 22.9, "highest_NQR_line_MHz": 11.5}, "Ba2": {"Vzz_1e21_V_per_m2": 5.1, "asymmetry": 0.51, "isotope": "137Ba", "quadrupole_coupling_size_MHz": 29.1, "highest_NQR_line_MHz": 15.2}, "Ba3": {"Vzz_1e21_V_per_m2": 3.77, "asymmetry": 0.69, "isotope": "137Ba", "quadrupole_coupling_size_MHz": 21.5, "highest_NQR_line_MHz": 11.6}, "Ba4": {"Vzz_1e21_V_per_m2": -5.42, "asymmetry": 0.39, "isotope": "137Ba", "quadrupole_coupling_size_MHz": 30.9, "highest_NQR_line_MHz": 15.8}, "Ba5": {"Vzz_1e21_V_per_m2": -4.75, "asymmetry": 0.89, "isotope": "137Ba", "quadrupole_coupling_size_MHz": 27.1, "highest_NQR_line_MHz": 15.2}, "Ba6": {"Vzz_1e21_V_per_m2": -6.57, "asymmetry": 0.55, "isotope": "137Ba", "quadrupole_coupling_size_MHz": 37.5, "highest_NQR_line_MHz": 19.7}, "Ba7": {"Vzz_1e21_V_per_m2": -6.92, "asymmetry": 0.39, "isotope": "137Ba", "quadrupole_coupling_size_MHz": 39.5, "highest_NQR_line_MHz": 20.2}, "Ba8": {"Vzz_1e21_V_per_m2": -6.32, "asymmetry": 0.15, "isotope": "137Ba", "quadrupole_coupling_size_MHz": 36.1, "highest_NQR_line_MHz": 18.1}, "Fe": {"Vzz_1e21_V_per_m2": 4.33, "asymmetry": 0.84}, "Si1": {"Vzz_1e21_V_per_m2": -0.59, "asymmetry": 0.24}, "Si2": {"Vzz_1e21_V_per_m2": 0.58, "asymmetry": 0.63}, "Si3": {"Vzz_1e21_V_per_m2": -0.43, "asymmetry": 0.87}, "S1": {"Vzz_1e21_V_per_m2": 12.4, "asymmetry": 0.1, "Vzz_axis": "towards a neighbouring S", "isotope": "33S", "quadrupole_coupling_size_MHz": 20.8, "highest_NQR_line_MHz": 10.4}, "S2": {"Vzz_1e21_V_per_m2": 1.71, "asymmetry": 0.88, "Vzz_axis": "along b", "isotope": "33S", "quadrupole_coupling_size_MHz": 2.87, "highest_NQR_line_MHz": 1.61}, "S3": {"Vzz_1e21_V_per_m2": 8.71, "asymmetry": 0.0, "Vzz_axis": "towards a neighbouring Si", "isotope": "33S", "quadrupole_coupling_size_MHz": 14.6, "highest_NQR_line_MHz": 7.31}, "S4": {"Vzz_1e21_V_per_m2": 8.8, "asymmetry": 0.12, "Vzz_axis": "towards a neighbouring Si", "isotope": "33S", "quadrupole_coupling_size_MHz": 14.8, "highest_NQR_line_MHz": 7.4}, "S5": {"Vzz_1e21_V_per_m2": 4.48, "asymmetry": 0.09, "Vzz_axis": "at 22° to its shortest bond (to Fe)", "isotope": "33S", "quadrupole_coupling_size_MHz": 7.53, "highest_NQR_line_MHz": 3.77}, "S6": {"Vzz_1e21_V_per_m2": 13.7, "asymmetry": 0.0, "Vzz_axis": "at 28° to its shortest bond (to Fe)", "isotope": "33S", "quadrupole_coupling_size_MHz": 23.0, "highest_NQR_line_MHz": 11.5}, "S7": {"Vzz_1e21_V_per_m2": 8.82, "asymmetry": 0.04, "Vzz_axis": "towards a neighbouring Si", "isotope": "33S", "quadrupole_coupling_size_MHz": 14.8, "highest_NQR_line_MHz": 7.4}, "S8": {"Vzz_1e21_V_per_m2": 8.81, "asymmetry": 0.07, "Vzz_axis": "towards a neighbouring Si", "isotope": "33S", "quadrupole_coupling_size_MHz": 14.8, "highest_NQR_line_MHz": 7.4}, "S9": {"Vzz_1e21_V_per_m2": 8.96, "asymmetry": 0.17, "Vzz_axis": "towards a neighbouring Si", "isotope": "33S", "quadrupole_coupling_size_MHz": 15.0, "highest_NQR_line_MHz": 7.56}, "S10": {"Vzz_1e21_V_per_m2": -1.87, "asymmetry": 0.9, "Vzz_axis": "at 25° to its shortest bond (to Ba)", "isotope": "33S", "quadrupole_coupling_size_MHz": 3.13, "highest_NQR_line_MHz": 1.77}, "S11": {"Vzz_1e21_V_per_m2": -2.41, "asymmetry": 0.75, "Vzz_axis": "at 33° to its shortest bond (to Ba)", "isotope": "33S", "quadrupole_coupling_size_MHz": 4.04, "highest_NQR_line_MHz": 2.2}, "S12": {"Vzz_1e21_V_per_m2": 9.0, "asymmetry": 0.08, "Vzz_axis": "towards a neighbouring Si", "isotope": "33S", "quadrupole_coupling_size_MHz": 15.1, "highest_NQR_line_MHz": 7.56}, "S13": {"Vzz_1e21_V_per_m2": 9.33, "asymmetry": 0.08, "Vzz_axis": "towards a neighbouring Si", "isotope": "33S", "quadrupole_coupling_size_MHz": 15.7, "highest_NQR_line_MHz": 7.84}, "S14": {"Vzz_1e21_V_per_m2": 9.51, "asymmetry": 0.08, "Vzz_axis": "towards a neighbouring Si", "isotope": "33S", "quadrupole_coupling_size_MHz": 16.0, "highest_NQR_line_MHz": 7.99}, "S15": {"Vzz_1e21_V_per_m2": -1.6, "asymmetry": 0.87, "Vzz_axis": "at 83° to its shortest bond (to Fe)", "isotope": "33S", "quadrupole_coupling_size_MHz": 2.69, "highest_NQR_line_MHz": 1.5}, "S16": {"Vzz_1e21_V_per_m2": 9.2, "asymmetry": 0.06, "Vzz_axis": "towards a neighbouring Si", "isotope": "33S", "quadrupole_coupling_size_MHz": 15.4, "highest_NQR_line_MHz": 7.73}}}, "structure": {"cell": {"a": 8.536, "b": 9.531, "c": 11.88, "beta": 91.11}, "sites": [["Ba", "1a", 0, 0, 0], ["Ba", "1a", 0.2923, 0, 0.4903], ["Ba", "1b", 0.4936, 0.5, 0.4511], ["Ba", "1b", 0.7765, 0.5, 0.9513], ["Ba", "2c", 0.3134, 0.273, 0.792], ["Ba", "2c", 0.4733, 0.2294, 0.1582], ["Ba", "2c", 0.8011, 0.2374, 0.6514], ["Ba", "2c", 0.9656, 0.2696, 0.2947], ["Fe", "1a", 0.7049, 0, 0.3831], ["Si", "1a", 0.5808, 0, 0.8753], ["Si", "1b", 0.0811, 0.5, 0.5718], ["Si", "1b", 0.1962, 0.5, 0.0706], ["S", "1a", 0.0641, 0, 0.7252], ["S", "1a", 0.2095, 0, 0.2382], ["S", "1a", 0.3691, 0, 0.9643], ["S", "1a", 0.5362, 0, 0.6989], ["S", "1a", 0.7581, 0, 0.2007], ["S", "1a", 0.9223, 0, 0.4865], ["S", "1b", 0.0383, 0.5, 0.748], ["S", "1b", 0.2398, 0.5, 0.2472], ["S", "1b", 0.406, 0.5, 0.9804], ["S", "1b", 0.5672, 0.5, 0.71], ["S", "1b", 0.7101, 0.5, 0.2058], ["S", "1b", 0.8693, 0.5, 0.4785], ["S", "2c", 0.0756, 0.3143, 0.0275], ["S", "2c", 0.2007, 0.3142, 0.5308], ["S", "2c", 0.5799, 0.1952, 0.4217], ["S", "2c", 0.7019, 0.1852, 0.918]], "relaxed_in": "r²SCAN+rVV10", "starting_structure": "a calculated one from the Materials Project"}, "ground_state": {"method": "r²SCAN+rVV10", "program": "dft", "energy_above_hull_meV_per_atom": 4, "magnetic_order": "antiferromagnetic"}, "notes_on_the_results": {"notes": ["By Löwdin's projections, S1's p orbital along the axis of Vzz holds 1.35 electrons, and the two across it 1.68 each on average; S14's p orbital along the axis of Vzz holds 1.37 electrons, and the two across it 1.68 each on average; S6's p orbital along the axis of Vzz holds 1.33 electrons, and the two across it 1.65 each on average. These counts move charge from anions to cations, so they compare only between sites with like neighbours, and to about 0.03 electron. In our tests such counts followed large changes of a gradient, but not always those of about 10%.", "Where the asymmetry is near 1, Vzz's sign and axis say little."]}, "run_times": {"this_property": ["r²SCAN+rVV10 single point with electric field gradients (72 atoms, 24 k-points, spin-polarised): 6.0 min on 16 vCPUs (AMD EPYC).", "r²SCAN+rVV10 single point (72 atoms, 24 k-points, spin-polarised): 7.6 min on 16 vCPUs (AMD EPYC).", "Together these used 3.6 vCPU-hours."]}}